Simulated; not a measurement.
{"formula": "CsCrW2O8", "space_group": "P-3m1", "property": "refractive index and optical absorption", "method": {"name": "r²SCAN+U by independent particles, moved to HSE06's gap, without excitons, local fields, phonons or spin–orbit coupling", "program": "dft", "known_error": "We have no test on magnets, and in our tests on 54 other crystals with direct gaps over 1.2 eV, it missed the refractive index measured below the gap by 3% on average."}, "notes": ["In a magnet one shift for all transitions is crude, and those within an ion's own shell, which colour many such crystals, are missing. If p, d or f levels of W form a band edge, spin–orbit coupling mixes them, which can brighten a weak or forbidden transition, though not one that parity forbids, and can shrink the spread between polarisations.", "The onsets share the error of HSE06's gap. In our tests on 44 magnetic insulators of 3d metals, HSE06 missed the measured gap, mostly an edge of absorption, by 0.7 eV on average, and was usually too wide.", "The remaining notes are on the crystal's structure and ground state.", "In our tests on oxides, the gap in r²SCAN with a U missed measured ones by 0.5 eV on average, and was about as often too wide as too narrow.", "r²SCAN+U can choose the wrong magnetic order, or give one to a crystal that really has none."], "caution": "Some of these results are doubtful; see the notes after them.", "structure": {"cell": {"a": 5.703, "c": 8.042}, "sites": [["Cs", "1a", 0, 0, 0], ["Cr", "1b", 0, 0, 0.5], ["W", "2d", "1/3", "2/3", 0.2899], ["O", "2d", "1/3", "2/3", 0.0734], ["O", "6i", 0.161, 0.839, 0.3574]], "relaxed_in": "r²SCAN+U (U = 1 eV on Cr and 3 eV on W)", "starting_structure": "a calculated one from the Open Quantum Materials Database"}, "values": {"refractive_index_at_long_wavelengths": 1.79, "electronic_permittivity": 3.19, "refractive_index_at_589_nm": 1.82, "birefringence_at_long_wavelengths": 0.006, "birefringence_at_589_nm": 0.002, "abbe_number": 35, "onset_of_direct_absorption_at_1_per_μm_eV": 4.91, "onset_above_band_gap_eV": 0.23, "onset_of_direct_absorption_at_10_per_μm_eV": 5.54, "direct_absorption_at_589_nm_per_μm": 0, "efficiency_of_an_ideal_solar_cell_0.5_μm_thick_by_direct_absorption_percent": 0.0}, "ground_state": {"method": "r²SCAN+U", "program": "dft", "energy_above_hull_meV_per_atom": 46, "magnetic_order": "antiferromagnetic"}, "notes_on_the_results": {"notes": ["Every transition is moved up by 1.33 eV, which makes the least direct gap 4.82 eV, as in HSE06. The band gap in HSE06 is 4.68 eV, and without phonons nothing is absorbed between the two.", "The transition across r²SCAN+U's least direct gap is forbidden or nearly so: its Kane energy 2|p|²/m is under 0.01 eV. The first transition at that point whose mean Kane energy is 1 eV or more lies 1.31 eV higher.", "Some polarisation reaches 1 per μm at 4.90 eV, and at 5.50 eV all of them do, a spread of 0.60 eV. By axis, it is first reached at 4.90 eV across c and 5.50 eV along c. In between, the strongest absorption falls back to 1.9 per μm, at 5.28 eV.", "Up to 12 eV, the mean ε₂, smoothed by 0.1 eV, has 6 peaks, of which the lowest in energy and the most prominent are 0.30 at 5.1 eV, 4.4 at 7.3 eV, 3.8 at 9.7 eV and 3.5 at 11.6 eV.", "The order of its spins splits polarisations that the given structure makes alike, so the spread of the onsets is unsure, and the birefringence may owe something to that order."]}, "run_times": {"this_property": ["HSE06 single point with band energies (24 atoms, 16 k-points, bands at 5 k-points, spin-polarised): 45 s on 16 vCPUs (AMD EPYC).", "r²SCAN+U single point with independent-particle optics (24 atoms, 144 k-points, 218 bands, k·p interpolation between the k-points, spin-polarised): 4.6 min on 16 vCPUs (Intel Xeon).", "r²SCAN+U single point with independent-particle optics (24 atoms, 144 k-points, 1 k-point for the optics, 73 empty bands, spin-polarised): 30 s on 16 vCPUs (AMD EPYC).", "Together these used 94 vCPU-minutes."]}}